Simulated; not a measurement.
{"formula": "Tl2Ba2CaCu2O8", "space_group": "I4/mmm", "property": "magnetic ground state among collinear orders", "method": {"name": "r²SCAN", "program": "dft", "known_error": "On oxides and halides that come out as metals without a U in our tests, it told rightly whether a magnet has a net moment or is an antiferromagnet in 25 of 44, and gave moments to 32 of 38 that have no magnetic order."}, "notes": ["The moments are spins alone, and a site's is that within a sphere whose radius is about 0.4 of its atom's shortest bond.", "The values with spin–orbit coupling rest on a further run, with no atom moved and the spins started along c. All the others leave it out.", "r²SCAN binds monovalent Cu in oxides too weakly against divalent Cu and the metal, by about 0.1 eV for each Cu atom in our test against measurement. So it makes Cu₂O unstable against CuO and Cu, though the real one is stable.", "Without a U, r²SCAN can turn an insulating oxide or halide with moments into a metal.", "r²SCAN can give a metal moments that are too large, or that the real one lacks, and can choose the wrong order."], "caution": "Some of these results are doubtful; see the notes after them.", "structure": {"cell": {"a": 3.846, "c": 29.987}, "sites": [["Tl", "4e", 0, 0, 0.2878], ["Ba", "4e", 0, 0, 0.1166], ["Ca", "2a", 0, 0, 0], ["Cu", "4e", 0, 0, 0.4496], ["O", "4e", 0, 0, 0.2195], ["O", "4e", 0, 0, 0.3545], ["O", "8g", 0, 0.5, 0.0519]], "relaxed_in": "r²SCAN", "starting_structure": "a calculated one from the Materials Project"}, "values": {"magnetic_order": "antiferromagnetic", "kind_of_order_is_decided_in_this_method": true, "net_moment_μB_per_formula_unit": 0.0, "site_moments_μB": {"Cu": [0.44, -0.44]}, "with_spin_orbit": {"sizes_of_spin_moments_μB": {"Cu": 0.45}}, "without_it_on_the_same_k_points": {"sizes_of_spin_moments_μB": {"Cu": 0.45}}, "list_of_orders": [{"order": "the ground state's order (spins opposed in all of the Cu–Cu pairs at 3.02 Å and all at 3.84 Å)", "energy_meV_per_magnetic_atom": -25}, {"order": "spins opposed in none of the Cu–Cu pairs at 3.02 Å and all at 3.84 Å", "energy_meV_per_magnetic_atom": -21}, {"order": "no moments", "energy_meV_per_magnetic_atom": 0}]}, "ground_state": {"method": "r²SCAN", "program": "dft", "energy_above_hull_meV_per_atom": 3}, "notes_on_the_results": {"notes": ["By their coarse meshes of k-points, the list's energies can be several meV off.", "Learned potentials relaxed some other structures of this formula and put them higher, and DFT didn't calculate them, so one may still be lower.", "Spins are opposed in all of the Cu–Cu pairs at 3.02 Å and in all at 3.85 Å. The pairs that O bridges at over 140° are Cu–O–Cu at 3.85 Å (177°), all opposed.", "This is the lowest state found from nine collinear starts. The list's distances and energies, per Cu, are from rougher runs with fewer k-points, on the structure relaxed from parallel spins. With the two compared states relaxed and with the full k-points, this state lies 33 meV per Cu below the state without moments."]}}